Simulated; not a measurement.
{"formula": "Ca2GeTe4", "space_group": "Pnma", "property": "refractive index and optical absorption", "method": {"name": "r²SCAN+rVV10 by independent particles, moved to HSE06's gap, without excitons, local fields, phonons or spin–orbit coupling", "program": "dft", "known_error": "In our tests on 54 crystals with direct gaps over 1.2 eV, it missed the refractive index measured below the gap by 3% on average, while Abbe numbers were about a quarter too high, and absorption near the edge was often only half the measured."}, "notes": ["If p, d or f levels of Te form a band edge, spin–orbit coupling mixes them, which can brighten a weak or forbidden transition, though not one that parity forbids, and can shrink the spread between polarisations.", "The onsets share the error of HSE06's gap. In our tests on 150 semiconductors to which it gave 1 to 4 eV, HSE06 missed the measured gap by 0.3 eV on average, and was up to about 1 eV too narrow in ionic ones.", "Coordinates of k are in the reciprocal axes of the conventional cell.", "The remaining notes are on the crystal's structure and ground state.", "Without spin–orbit coupling, a narrow gap in r²SCAN+rVV10 of a compound of Sb, Te, Hg or Tl can be too wide as well as too narrow.", "With spin–orbit coupling a gap in r²SCAN+rVV10 is usually too narrow, so it needn't be nearer the real one than the gap without."], "caution": "Some of these results are doubtful; see the notes after them.", "values": {"refractive_index_at_long_wavelengths": 2.58, "electronic_permittivity": 6.63, "refractive_index_at_589_nm": 3.17, "refractive_index_at_589_nm_by_polarisation": {"along a": 3.28, "along b": 2.95, "along c": 3.28}, "birefringence_at_long_wavelengths": 0.162, "birefringence_at_589_nm": 0.335, "abbe_number": null, "onset_of_direct_absorption_at_1_per_μm_eV": 2.06, "onset_above_band_gap_eV": 0.52, "onset_of_direct_absorption_at_10_per_μm_eV": 2.42, "direct_absorption_at_589_nm_per_μm": 2.8, "efficiency_of_an_ideal_solar_cell_0.5_μm_thick_by_direct_absorption_percent": 16.4}, "structure": {"cell": {"a": 15.201, "b": 9.173, "c": 7.169}, "sites": [["Ca", "4a", 0, 0, 0], ["Ca", "4c", 0.2287, 0.25, 0.4754], ["Ge", "4c", 0.4093, 0.25, 0.898], ["Te", "4c", 0.0672, 0.25, 0.7409], ["Te", "4c", 0.4087, 0.25, 0.2561], ["Te", "8d", 0.1732, 0.5308, 0.2468]], "relaxed_in": "r²SCAN+rVV10", "starting_structure": "a guess, made by putting other elements into another crystal's structure, and relaxing or resizing it with learned potentials"}, "ground_state": {"method": "r²SCAN+rVV10", "program": "dft", "energy_above_hull_meV_per_atom": 66, "magnetic_order": "none"}, "notes_on_the_results": {"notes": ["Every transition is moved up by 0.49 eV, which makes the least direct gap 1.65 eV, as in HSE06. The band gap in HSE06 is 1.53 eV, and without phonons nothing is absorbed between the two.", "The transition across r²SCAN+rVV10's least direct gap, at a point near k = (0, 0, 0.2), is forbidden or nearly so: its Kane energy 2|p|²/m is under 0.01 eV. The first transition at that point whose mean Kane energy is 1 eV or more lies 1.44 eV higher.", "Direct absorption that is under 1 per μm, but can still matter in a thick piece, begins at the least direct gap of 1.65 eV.", "Some polarisation reaches 1 per μm at 2.05 eV, and at 2.13 eV all of them do, a spread of 0.08 eV. By axis, it is first reached at 2.05 eV along a, 2.05 eV along b and 2.13 eV along c.", "Up to 9 eV, the mean ε₂, smoothed by 0.1 eV, has peaks of 5.7 at 2.8 eV, 12 at 5.1 eV and 7.5 at 6.8 eV.", "Light of 589 nm lies above the direct gap, so the index there is the real part of a complex one, which we haven't tested and which can change fast with the wavelength. The mean index rises by 0.3088 from 656 to 486 nm, for an Abbe number of 7.0, which doesn't count, since the crystal absorbs at or near those wavelengths.", "Sunlight (AM1.5G) offers 27.8 mA/cm² above the band gap of 1.53 eV, of which a film 500 nm thick on a mirror, with no reflection at its front, absorbs 14.6 by direct transitions. With only the radiative loss of a perfect absorber with that gap, a film's efficiency would be 16.4%.", "Spin–orbit coupling, which is left out, narrows the least direct gap by 0.28 eV, and may move the onsets by as much. The absorption at 589 nm could then be much stronger.", "The remaining notes are on the crystal's structure and ground state.", "The ground state's band edges weren't searched for again with spin–orbit coupling, so its gap with that may be too wide."]}, "run_times": {"this_property": ["HSE06 single point with band energies (28 atoms, 8 k-points, bands at 6 k-points): 49 s on 32 vCPUs (AMD EPYC).", "r²SCAN+rVV10 single point with independent-particle optics (28 atoms, 16 k-points, 405 bands, k·p interpolation between the k-points): 3.6 min on 4 vCPUs (AMD EPYC).", "r²SCAN+rVV10 single point with independent-particle optics (28 atoms, 16 k-points, 1 k-point for the optics, 87 empty bands): 69 s on 16 vCPUs (Intel Xeon).", "Together these used 59 vCPU-minutes."]}}